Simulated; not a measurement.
{"formula": "AgZr(BO3)2", "space_group": "C2/c", "property": "electric field gradients and quadrupole couplings", "method": {"name": "r²SCAN", "program": "dft", "known_error": "In our tests on 74 crystals, none a known magnet or with a U, 83 quadrupole couplings lay typically 10% from the measured ones, but small ones can be far off, and in four salts with nearly degenerate d orbitals Fe's Mössbauer splittings were mostly 1.6 to 3 times too large."}, "notes": ["The gradients are for atoms at rest. Vzz is the tensor's principal value of largest size. A coupling is the size of eQVzz/h, for the isotope's tabulated quadrupole moment Q (Stone, IAEA, INDC(NDS)-0833, 2021). A site's number counts its element's sites in the structure's order.", "The gradients are those of the magnetic state, whose order, uneven filling of the orbitals or slight distortion can give a site a gradient or an asymmetry that the structure's symmetry forbids. Where it makes a site's atoms differ, the largest is given. An NQR line leaves out the hyperfine field of that order, which would split it.", "The remaining notes are on the crystal's structure and ground state.", "r²SCAN can choose the wrong magnetic order, or give one to a crystal that really has none."], "caution": "The crystal's structure or ground state is in some doubt; see the notes after the results.", "structure": {"cell": {"a": 7.271, "b": 9.867, "c": 6.544, "beta": 109.5}, "sites": [["Ag", "4e", 0, 0.0907, 0.25], ["Zr", "4e", 0, 0.5671, 0.25], ["B", "8f", 0.2429, 0.3398, 0.2551], ["O", "8f", 0.0884, 0.3972, 0.0919], ["O", "8f", 0.1759, 0.0673, 0.5843], ["O", "8f", 0.2091, 0.2919, 0.7543]], "relaxed_in": "r²SCAN", "starting_structure": "a calculated one from the Alexandria database"}, "values": {"sites": {"Ag": {"Vzz_1e21_V_per_m2": 6.59, "asymmetry": 0.02}, "Zr": {"Vzz_1e21_V_per_m2": 10.9, "asymmetry": 0.17, "isotope": "91Zr", "quadrupole_coupling_size_MHz": 46.4, "highest_NQR_line_MHz": 13.8}, "B": {"Vzz_1e21_V_per_m2": 2.64, "asymmetry": 0.19, "Vzz_axis": "at 89° to its shortest bond (to O)", "isotope": "11B", "quadrupole_coupling_size_MHz": 2.6, "highest_NQR_line_MHz": 1.31}, "O1": {"Vzz_1e21_V_per_m2": 4.98, "asymmetry": 0.78, "isotope": "17O", "quadrupole_coupling_size_MHz": 3.08, "highest_NQR_line_MHz": 0.845}, "O2": {"Vzz_1e21_V_per_m2": 5.31, "asymmetry": 0.52, "isotope": "17O", "quadrupole_coupling_size_MHz": 3.28, "highest_NQR_line_MHz": 0.941}, "O3": {"Vzz_1e21_V_per_m2": -8.29, "asymmetry": 0.39, "isotope": "17O", "quadrupole_coupling_size_MHz": 5.13, "highest_NQR_line_MHz": 1.5}}}, "ground_state": {"method": "r²SCAN", "program": "dft", "energy_above_hull_meV_per_atom": 94, "magnetic_order": "antiferromagnetic"}, "notes_on_the_results": {"notes": ["By Löwdin's projections, B's p orbital along the axis of Vzz holds 0.53 electrons, and the two across it 0.64 each on average. These counts move charge from anions to cations, so they compare only between sites with like neighbours, and to about 0.03 electron. In our tests an imbalance of under 0.2 electron followed the gradient poorly.", "The remaining notes are on the crystal's structure and ground state.", "Without a U, the gap in r²SCAN of a compound with moments on an open d shell can be several times too narrow."]}, "run_times": {"this_property": ["r²SCAN single point with electric field gradients (40 atoms, 90 k-points, spin-polarised): 45 s on 16 vCPUs (AMD EPYC).", "r²SCAN single point (40 atoms, 90 k-points, spin-polarised): 50 s on 16 vCPUs (AMD EPYC).", "Together these used 25 vCPU-minutes."]}}